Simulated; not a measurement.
{"formula": "GeS2", "space_group": "P2_1/c", "property": "electric field gradients and quadrupole couplings", "method": {"name": "r²SCAN+rVV10", "program": "dft", "known_error": "In our tests on 74 crystals, 83 quadrupole couplings of various elements lay typically 10% from the measured ones, and within 25% four times in five, though small ones can be far off."}, "notes": ["The gradients are for atoms at rest. Vzz is the tensor's principal value of largest size. A coupling is the size of eQVzz/h, for the isotope's tabulated quadrupole moment Q (Stone, IAEA, INDC(NDS)-0833, 2021). A site's number counts its element's sites in the structure's order.", "The remaining notes are on the crystal's structure and ground state.", "A real form can lie above another if it is made at high pressure or temperature. DFT can also misrank two forms, as r²SCAN puts rutile above anatase, and hcp Co above bcc.", "The gap in r²SCAN+rVV10 is typically 20 to 30% too narrow, by our tests."], "caution": "Some of these results are doubtful; see the notes after them.", "values": {"sites": {"Ge1": {"Vzz_1e21_V_per_m2": -1.42, "asymmetry": 0.81, "isotope": "73Ge", "quadrupole_coupling_size_MHz": 6.74, "highest_NQR_line_MHz": 1.06}, "Ge2": {"Vzz_1e21_V_per_m2": 2.39, "asymmetry": 0.44, "isotope": "73Ge", "quadrupole_coupling_size_MHz": 11.3, "highest_NQR_line_MHz": 1.86}, "Ge3": {"Vzz_1e21_V_per_m2": 1.45, "asymmetry": 0.47, "isotope": "73Ge", "quadrupole_coupling_size_MHz": 6.86, "highest_NQR_line_MHz": 1.12}, "Ge4": {"Vzz_1e21_V_per_m2": -1.46, "asymmetry": 0.52, "isotope": "73Ge", "quadrupole_coupling_size_MHz": 6.92, "highest_NQR_line_MHz": 1.13}, "S1": {"Vzz_1e21_V_per_m2": -17.9, "asymmetry": 0.44, "Vzz_axis": "at 88° to its shortest bond (to Ge)", "isotope": "33S", "quadrupole_coupling_size_MHz": 30.0, "highest_NQR_line_MHz": 15.5}, "S2": {"Vzz_1e21_V_per_m2": -19.1, "asymmetry": 0.48, "Vzz_axis": "at 89° to its shortest bond (to Ge)", "isotope": "33S", "quadrupole_coupling_size_MHz": 32.0, "highest_NQR_line_MHz": 16.6}, "S3": {"Vzz_1e21_V_per_m2": -18.3, "asymmetry": 0.43, "Vzz_axis": "at 90° to its shortest bond (to Ge)", "isotope": "33S", "quadrupole_coupling_size_MHz": 30.6, "highest_NQR_line_MHz": 15.8}, "S4": {"Vzz_1e21_V_per_m2": -18.0, "asymmetry": 0.56, "Vzz_axis": "at 90° to its shortest bond (to Ge)", "isotope": "33S", "quadrupole_coupling_size_MHz": 30.3, "highest_NQR_line_MHz": 15.9}, "S5": {"Vzz_1e21_V_per_m2": -18.2, "asymmetry": 0.54, "Vzz_axis": "at 90° to its shortest bond (to Ge)", "isotope": "33S", "quadrupole_coupling_size_MHz": 30.5, "highest_NQR_line_MHz": 16.0}, "S6": {"Vzz_1e21_V_per_m2": -18.0, "asymmetry": 0.5, "Vzz_axis": "at 90° to its shortest bond (to Ge)", "isotope": "33S", "quadrupole_coupling_size_MHz": 30.2, "highest_NQR_line_MHz": 15.7}, "S7": {"Vzz_1e21_V_per_m2": -18.8, "asymmetry": 0.47, "Vzz_axis": "at 89° to its shortest bond (to Ge)", "isotope": "33S", "quadrupole_coupling_size_MHz": 31.6, "highest_NQR_line_MHz": 16.4}, "S8": {"Vzz_1e21_V_per_m2": -18.0, "asymmetry": 0.43, "Vzz_axis": "at 89° to its shortest bond (to Ge)", "isotope": "33S", "quadrupole_coupling_size_MHz": 30.2, "highest_NQR_line_MHz": 15.6}}}, "structure": {"cell": {"a": 6.719, "b": 16.123, "c": 11.445, "beta": 90.79}, "sites": [["Ge", "4e", 0.1576, 0.1527, 0.279], ["Ge", "4e", 0.1734, 0.6925, 0.7761], ["Ge", "4e", 0.329, 0.1516, 0.7208], ["Ge", "4e", 0.34, 0.5025, 0.7045], ["S", "4e", 0.0732, 0.1691, 0.5998], ["S", "4e", 0.1686, 0.6772, 0.2133], ["S", "4e", 0.1763, 0.6091, 0.622], ["S", "4e", 0.2213, 0.0364, 0.3779], ["S", "4e", 0.2727, 0.1129, 0.1053], ["S", "4e", 0.3294, 0.2442, 0.8633], ["S", "4e", 0.3332, 0.0257, 0.8005], ["S", "4e", 0.4202, 0.6677, 0.9019]], "relaxed_in": "r²SCAN+rVV10", "starting_structure": "a measured one from the Crystallography Open Database"}, "ground_state": {"method": "r²SCAN+rVV10", "program": "dft", "energy_above_hull_meV_per_atom": 8, "magnetic_order": "none"}, "notes_on_the_results": {"notes": ["By Löwdin's projections, S2's p orbital along the axis of Vzz holds 1.82 electrons, and the two across it 1.33 each on average; S3's p orbital along the axis of Vzz holds 1.81 electrons, and the two across it 1.34 each on average; S7's p orbital along the axis of Vzz holds 1.81 electrons, and the two across it 1.33 each on average. These counts move charge from anions to cations, so they compare only between sites with like neighbours, and to about 0.03 electron. They can explain a change of tens of percent in a gradient, but no smaller one.", "Where the asymmetry is near 1, Vzz's sign and axis say little.", "The remaining notes are on the crystal's structure and ground state.", "The crystal lies 8 meV per atom above another structure of this formula, a measured one (COD 1528803) in space group I-42d, whose strongest bonds, judged by their lengths, form a three-dimensional network."]}, "run_times": {"this_property": ["r²SCAN+rVV10 single point with electric field gradients (48 atoms, 36 k-points): 29 s on 16 vCPUs (AMD EPYC).", "r²SCAN+rVV10 single point (48 atoms, 36 k-points): 42 s on 16 vCPUs (AMD EPYC).", "Together these used 19 vCPU-minutes."]}}